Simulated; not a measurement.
{"formula": "K3SrIn3I8", "space_group": "R-3m", "property": "relaxed structure and formation energy", "method": {"name": "r²SCAN+rVV10", "program": "our DFT code"}, "notes": ["A learned potential took the relaxation's first steps, and DFT finished it. No distortion of lower symmetry was looked for, except any that an order of spins or orbitals brings, so the crystal may be unstable against one.", "The values with spin–orbit coupling rest on a further run, with no atom moved. All the others leave it out. In our tests on six compounds, our DFT code and VASP differed by 0.01 eV per atom on average in the coupling's effect on the formation energy.", "The hull is built from a list of measured and predicted phases of these elements, in the same method. Most of those were relaxed by a learned potential and then loosely by DFT, which in a few left the potential's cell as it was.", "A label such as I1 counts that element's sites, in the structure's order.", "The formation energy is relative to bcc K, fcc Sr (ferromagnetic in r²SCAN+rVV10, unlike the real metal; the moments lower that metal by about 8 meV per Sr atom), fcc In and solid I₂.", "Our list of phases has no other structure of this formula, so none was compared.", "The gap of a halide in r²SCAN+rVV10 is typically 25 to 35% too narrow, by our tests."], "values": {"formation_energy_eV_per_atom": -1.233, "energy_above_hull_meV_per_atom": 45, "cohesive_energy_eV_per_atom": 2.85, "band_gap_eV": 3.0, "gap_is_direct": false, "least_direct_gap_eV": 3.09, "density_g_per_cm3": 3.86, "volume_Å3_per_atom": 44.82, "magnetic_order": "none", "formation_energy_with_spin_orbit_eV_per_atom": -1.217, "band_gap_with_spin_orbit_eV": 2.91, "least_direct_gap_with_spin_orbit_eV": 3.0, "dimensions_of_bonding": 3, "is_polar": false, "nearest_neighbours_Å": {"Sr–I": 3.29, "In–I": 3.47, "K–I": 3.48}, "neighbours": {"K": "6 I (2 at 3.48 and 4 at 3.49 Å) [KI₆ octahedron, angles 83 to 97°]", "Sr": "6 I at 3.29 Å [SrI₆ octahedron]", "In": "6 I (4 at 3.47 and 2 at 3.48 Å) [InI₆ octahedron, angles 84 to 96°]", "I1": "3 In at 3.48 Å and 3 K at 3.48 Å", "I2": "1 Sr at 3.29 Å, 2 In at 3.47 Å and 2 K at 3.49 Å"}, "lowest_mixture_of_other_formulas": [{"formula": "InI", "space_group": "Cmcm", "share_of_atoms": 0.4, "formation_energy_eV_per_atom": -0.522, "structure_is_from": "the Materials Project"}, {"formula": "KI", "space_group": "Fm-3m", "share_of_atoms": 0.333, "formation_energy_eV_per_atom": -1.693, "structure_is_from": "the Materials Project"}, {"formula": "KSr2I5", "space_group": "P2_1/c", "share_of_atoms": 0.267, "formation_energy_eV_per_atom": -1.896, "structure_is_from": "the Materials Project"}], "energy_above_that_mixture_meV_per_atom": 45}, "structure": {"cell": {"a": 9.792, "c": 24.287}, "sites": [["K", "9d", 0.5, 0, 0.5], ["Sr", "3a", 0, 0, 0], ["In", "9e", 0.5, 0, 0], ["I", "6c", 0, 0, 0.25], ["I", "18h", 0.1583, 0.8417, 0.0784]], "relaxed_in": "r²SCAN+rVV10", "before_relaxation": {"source": "a calculated one from the Alexandria database", "space_group": "R-3m", "cell": {"a": 10.004, "c": 24.822}, "sites": [["K", "9d", 0.5, 0, 0.5], ["Sr", "3a", 0, 0, 0], ["In", "9e", 0.5, 0, 0], ["I", "6c", 0, 0, 0.2505], ["I", "18h", 0.1563, 0.8437, 0.0768]]}}, "notes_on_the_results": {"notes": ["Through its 6 I, Sr shares edges with 6 In. Through its 6 I, In shares edges with 2 Sr and 4 In. That count leaves out K.", "No moments survive from a start with parallel spins.", "The band gap is indirect, from the zone-boundary point k = (0.5, 0, 0.5) to the zone-boundary point k = (0, 0, 1.5). The least direct gap lies at the zone-boundary point k = (0, 0, 1.5). Here k is in the reciprocal axes of the conventional cell."], "on_the_method": {"known_error": "On compounds with a large volume per atom in our tests, it missed measured formation enthalpies by 0.06 eV per atom and volumes by 1.7% on average. Its competing phases and elements may have used any of our builds. Put on one zero, their energies agreed within 0.13 meV per atom in nine of ten, but about one magnetic run in fifty ended in another state."}}, "run_times": {"relaxation_and_ground_state": ["The learned potential PET-MAD, first guess at the structure, which DFT may not use (15 atoms): 16 s on 4 vCPUs (AMD EPYC).", "Our DFT code, r²SCAN+rVV10 single point, 2 runs (15 atoms): 17 s (2×2×2 k-mesh) and 36 s (16 k-points, spin-polarised) on 4 vCPUs (Intel Xeon).", "Our DFT code, r²SCAN+rVV10 relaxation, 2 runs (15 atoms): 20 s (16 k-points, 6 steps) and 22 s (4×4×4 k-mesh, 2 steps) on 16 vCPUs (Intel Xeon).", "Our DFT code, r²SCAN+rVV10 single point with band energies, 2 runs (15 atoms, 16 k-points): 10 s (bands at 31 k-points) and 16 s (bands at 26 k-points) on 16 vCPUs (Intel Xeon).", "Our DFT code, r²SCAN+rVV10 single point with band energies (15 atoms, 16 k-points, bands at 7 k-points): 24 s on 4 vCPUs (Intel Xeon).", "Our DFT code, r²SCAN+rVV10+SOC single point with band energies (15 atoms, 2×2×2 k-mesh, bands at 8 k-points): 41 s on 16 vCPUs (Intel Xeon).", "Together these used 35 vCPU-minutes."]}}